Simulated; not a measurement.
{"formula": "BaCa6V4O17", "space_group": "R-3m", "property": "Seebeck coefficient against doping and temperature", "of": {"carriers": "electrons"}, "method": {"name": "Boltzmann equation at a constant relaxation time, on r²SCAN's bands with spin–orbit coupling", "program": "The DFT code and BoltzTraP2 26.3.1", "known_error": "In our only tests with gaps over 1 eV in r²SCAN, on three oxides and TiCoSb, whose gaps reach 2.2 eV, it fell short of all 14 measured coefficients, typically by a third. Our checks add no k-points between the lines that a note describes, so a value can occasionally be off by several times what they show, above all where many bands cross near an edge, as in a supercell."}, "notes": ["Each mass is that of one parabolic band with as many electrons and the same conductivity or Seebeck coefficient.", "The values without an axis are for grains of all orientations side by side.", "While one sign of carrier conducts, the coefficient depends on how the relaxation time changes with energy, and not on its length. The second set of values has scattering in proportion to the density of states, which in doped crystals missed measurements by more, nearly always falling short, and sometimes had the wrong sign.", "Doping only moves the Fermi level in the static crystal's bands, which is crude at 10²¹ per cm³. Phonon drag and polarons are left out, and whether the crystal can be so doped or so heated isn't calculated.", "The remaining notes are on the crystal's structure and ground state.", "In our tests on thirteen oxides of pentavalent V, the gap in r²SCAN was from 13% narrower than the measured one to 30% wider, and more often wider."], "caution": "Some of these results are doubtful; see the notes after them.", "structure": {"cell": {"a": 7.245, "c": 26.159}, "sites": [["Ba", "3a", 0, 0, 0], ["Ca", "18h", 0.1528, 0.8472, 0.4373], ["V", "6c", 0, 0, 0.1353], ["V", "6c", 0, 0, 0.3173], ["O", "3b", 0, 0, 0.5], ["O", "6c", 0, 0, 0.2009], ["O", "6c", 0, 0, 0.3842], ["O", "18h", 0.1256, 0.8744, 0.7074], ["O", "18h", 0.1287, 0.8713, 0.1159]], "relaxed_in": "r²SCAN", "starting_structure": "a guess, made by putting other elements into another crystal's structure, and relaxing or resizing it with learned potentials"}, "values": {"net_doping_per_cm3": [1e+18, 1e+19, 1e+20, 1e+21], "seebeck_coefficient_microvolt_per_K": {"300 K": [-826, -628, -429, -228], "600 K": [-847, -649, -450, -249], "900 K": [-865, -667, -468, -268]}, "seebeck_coefficient_with_scattering_by_density_of_states_microvolt_per_K": {"300 K": [-827, -628, -429, -227], "600 K": [-856, -658, -459, -258], "900 K": [-896, -698, -500, -302]}, "seebeck_coefficient_by_axis_microvolt_per_K": {"a": {"300 K": [-822, -624, -425, -224], "600 K": [-846, -647, -448, -247], "900 K": [-864, -666, -468, -267]}, "c": {"300 K": [-854, -655, -456, -254], "600 K": [-860, -661, -462, -260], "900 K": [-870, -672, -473, -272]}}, "conductivity_over_relaxation_time_1e18_per_ohm_m_s": {"300 K": [0.00066, 0.0066, 0.066, 0.63], "600 K": [0.00038, 0.0038, 0.038, 0.36], "900 K": [0.00027, 0.0027, 0.026, 0.25]}, "conductivity_over_relaxation_time_by_axis_1e18_per_ohm_m_s": {"a": {"300 K": [0.00088, 0.0088, 0.088, 0.83], "600 K": [0.00049, 0.0049, 0.049, 0.46], "900 K": [0.00034, 0.0034, 0.034, 0.33]}, "c": {"300 K": [0.00022, 0.0022, 0.022, 0.22], "600 K": [0.00015, 0.0015, 0.015, 0.14], "900 K": [0.00011, 0.0011, 0.011, 0.1]}}, "fermi_level_above_the_conduction_band_bottom_eV": {"300 K": [-0.22, -0.16, -0.1, -0.03], "600 K": [-0.46, -0.34, -0.22, -0.1], "900 K": [-0.72, -0.54, -0.36, -0.18]}, "conductivity_mass_in_electron_masses": {"300 K": [42, 42, 43, 45], "600 K": [75, 75, 75, 79], "900 K": [110, 110, 110, 110]}, "seebeck_mass_in_electron_masses": {"300 K": [13, 13, 13, 12], "600 K": [7.8, 7.7, 7.7, 7.2], "900 K": [5.9, 5.9, 5.9, 5.6]}, "highest_power_factor_over_relaxation_time_1e10_W_per_m_K2_s": {"300 K": 3.2, "600 K": 2.2, "900 K": 1.8}, "doping_at_that_power_factor_per_cm3": {"300 K": 1e+21, "600 K": 1e+21, "900 K": 1e+21}, "seebeck_coefficient_at_that_power_factor_microvolt_per_K": {"300 K": -228, "600 K": -249, "900 K": -268}, "gap_of_these_bands_eV": 2.88}, "ground_state": {"method": "r²SCAN", "program": "dft", "energy_above_hull_meV_per_atom": 0, "magnetic_order": "none"}, "notes_on_the_results": {"notes": ["The electrons are so heavy that they may hop rather than move in bands, which the calculation assumes.", "The bands have a gap of 2.88 eV, against a gap of 2.89 eV without spin–orbit coupling.", "Within 0.3 eV of their bottom, the conduction bands have minima at the zone-boundary point k = (0.5, 0, 0.5) (one valley), at the zone-boundary point k = (0.5, 0, 0.5) (one valley, 0.02 eV higher), at the zone-boundary point k = (0, 0.5, 1) (one valley, 0.06 eV higher), at Γ (one valley, 0.09 eV higher) and further off at other points. Here k is in the reciprocal axes of the conventional cell. Valleys with a barrier of under 15 meV between them count as one. Where two bands cross, the interpolation can make the crossing look like a valley.", "The sums count the calculated bands' states within 1.2 eV of the band edges, with BoltzTraP2's limit on the Fermi function's argument (fd._FD_XMAX) set to 60. For the second set, our script finds the mean squared velocity at each energy in bins of 0.005 meV, on up to eight randomly shifted k-meshes.", "BoltzTraP2 interpolated the bands from 60 k-points that symmetry leaves distinct, and misses further points near the edges by about 1 meV. The crystal's lattice planes lie up to 8.7 Å apart, so each k-point near a band edge was put on a line of 12 across the zone, at right angles to those planes. As a check, the sums were repeated with lines of half as many, and with a Fourier series that is smoother from one line to the next, each time with other random shifts. That changes the given tables of Seebeck coefficients and conductivities by 4% or less, with a coefficient's size taken as at least 86 μV/K and at most 500.", "The highest power factor is sought among the dopings of 10¹⁷ to 10²¹ per cm³ that give the coefficient the carriers' own sign, and leave the Fermi level within 0.5 eV of the gap. At 300, 600 and 900 K it is still rising at one of those limits."]}, "run_times": {"this_property": ["r²SCAN+SOC single point with band energies, 2 runs (28 atoms, 25 k-points): 14 s (bands at 16 k-points) and 22 s (bands at 24 k-points) on 16 vCPUs (AMD EPYC).", "r²SCAN+SOC single point with band energies (28 atoms, 25 k-points, bands at 50 k-points): 2.0 min on 16 vCPUs (Intel Xeon).", "BoltzTraP2, band interpolation and Boltzmann transport, 3 runs (28 atoms, 12 bands): from 13 s (60 irreducible k-points) to 15 s (32 irreducible k-points) on 4 vCPUs (AMD EPYC), summing to 42 s.", "BoltzTraP2, band interpolation and search for valleys (28 atoms, 12 bands, 16 irreducible k-points): 2 s on 4 vCPUs (AMD EPYC).", "Together these used 45 vCPU-minutes."]}}